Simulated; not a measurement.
{"formula": "Y3PdZn", "space_group": "Fmmm", "property": "orbital make-up of the electronic states", "method": {"name": "r²SCAN, with Löwdin's projections of the states", "program": "our DFT code", "known_error": "In our tests on 61 crystals, our DFT code and VASP agreed within 0.05 eV on a centre and 1 point on a share nine times in ten, but another choice of orbitals often changes a share by 10 to 60% of itself, and typically moves a centre by 0.1 eV, or by 0.3 for an early metal's d and 0.7 for a metal's p."}, "notes": ["Our DFT code projects the states on free atoms' orbitals, made orthogonal by Löwdin's method, and our own script averages over energy, so counts and shares are approximate."], "caution": "The crystal's structure or ground state is in some doubt; see the notes after the results.", "structure": {"cell": {"a": 6.426, "b": 9.254, "c": 16.42}, "sites": [["Y", "8i", 0, 0, 0.1962], ["Y", "16m", 0, 0.1835, 0.401], ["Pd", "8f", 0.25, 0.25, 0.25], ["Zn", "8g", 0.1893, 0, 0]], "relaxed_in": "r²SCAN", "starting_structure": "a calculated one from the Alexandria database"}, "values": {"filled_shells": null, "shares_at_the_fermi_level_percent": null}, "ground_state": {"method": "r²SCAN", "program": "our DFT code", "energy_above_hull_meV_per_atom": 78, "magnetic_order": "ferromagnetic", "kind_of_order_is_decided_in_this_method": false}, "notes_on_the_results": {"notes": ["A run for this analysis departs from the ground state's: a moment differs by 0.15 μB. So one of the two isn't converged, or they are in different states. For that reason its figures, which follow, don't count as the crystal's values. Filled states per atom, of the shells that this analysis covers, with their centre, and in brackets their mean energies around the 10% and the 90% mark: Y 4d, 2.2 electrons at −1.65 eV (−4.07 to −0.24); Pd 4d, 9.2 electrons at −3.68 eV (−4.16 to −2.90); Zn 3d, 9.9 electrons at −7.09 eV (−7.45 to −6.87). Energies are from the Fermi level, and states are counted down to −12 eV, or −17 for Y 4d and Zn 3d. A shell may have gaps between its marks, and a little weight in a distant band can pull either one far out. The d shell of Y is wide enough to take in part of its neighbours' states, so its count can be too high.", "A run for this analysis departs from the ground state's: a moment differs by 0.15 μB. So one of the two isn't converged, or they are in different states. For that reason its figures, which follow, don't count as the crystal's values. States at the Fermi level, per eV and per atom of each element: Y 4d 0.908, Pd 4d 0.168 and Zn 3d 0.014. So the states there are 77% Y 4d, 5% Pd 4d and 18% in other orbitals. The d shell of Y is wide enough to take in part of its neighbours' states, so its share can be too high. All the states, of both spins, per eV and atom: 0.711 at the Fermi level. Below it they average 0.708 over 0.3 eV and 0.687 over 1.5 eV, and above it 0.781 and 1.085. Within 1.5 eV of the Fermi level, and averaged over about 0.1 eV, that density is highest (1.54) at +0.80 eV. It is lowest (0.51) at −1.35 eV.", "The remaining notes are on the crystal's structure and ground state.", "DFT often gives a metal weak moments that the real one lacks, so this one's may not be real."]}, "run_times": {"this_property": ["Our DFT code, r²SCAN single point with density of states, 2 runs (10 atoms, 13×13×13 k-mesh for the density of states, spin-polarised): 90 s (7×7×7 k-mesh) and 2.3 min (11×11×11 k-mesh) on 16 vCPUs (AMD EPYC)."]}}